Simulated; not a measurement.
{"material": "amorphous Ga₀.₆Sr₀.₄O₁.₃ on GaN", "family": "amorphous insulators on GaN and silicon carbide", "design": {"channel": "GaN", "host": "Ga", "guest": "Sr", "share": 0.4, "nitrogen": 0}, "what": "one cell of amorphous Ga₀.₆Sr₀.₄O₁.₃", "formula": "Ga30Sr20O65", "method": "Quenched from the melt with the learned potential PET-MAD, which also gave the vibrations, and relaxed with its cell in r²SCAN (our DFT code). The gap with vibrations is from one snapshot, so its difference from the gap at rest is noisy. A gap is at Γ. It passes over one filled level for every 20 anions, and up to as many empty ones that are spread over fewer than ten atoms. The optical permittivity is from r²SCAN in VASP.", "check_against_measurements": {"summary": "Barriers for holes were compared with 18 photoemission values from three groups, mostly of simple oxides on GaN. A change of insulator within one group's values was 0.63 eV off, against 1.03 eV for predicting no change, but among the metal oxides alone it was hardly better than predicting no change. Barriers for electrons failed the same check (1.6 eV off, no better than no change), and oxynitrides, the interface's own dipole and the other properties are unchecked.", "properties": {"barrier for holes": {"bar": "missed, with an error in a change of 0.63 eV, where 0.5 was allowed and predicting no change gives 1.03", "least_change_taken_as_resolved": "0.65 eV"}}, "failed": {"barrier for electrons": "an error in a change of 1.63 eV, against a bar of 0.50 and 1.60 for predicting no change"}}, "known_limit": "Against 12 measured cases on GaN and SiC, ten of this method's conduction edges were within about 0.8 eV, as often high as low. MgO's was about 3 eV too low, and that of an oxide of Al and Ti 1.5 eV too high. So a change in the barrier for electrons between insulators was no better than predicting none.", "caveats": ["By our own rule, a cell is partly crystallised if its cations' strongest Bragg peak is over half a perfect crystal's. Glassy ones have 0.15 to 0.4 of it, and some lie between.", "The hybrid's gaps of these glasses can miss those of real films by about 2 eV either way. Silica's is 9.9 eV against a measured 8.9 (Afanas'ev and Stesmans, 2000), and MgO's barriers on GaN are 2.3 eV for holes and 0.1 for electrons, against a measured 1.2 and 2.8 (Supardan and colleagues, 2019)."], "quench_ps": 13.8, "partly_crystallised": false, "density_g_cm3": 4.4, "optical_permittivity_zz": 3.059, "gap_ev": {"r2scan": 2.826, "hse06": 3.903, "dielectric_dependent_pbe0": 5.36, "dielectric_dependent_pbe0_with_vibrations": 4.698}, "cations": {"Ga": {"anions_around": 4.067, "median_bond_angstrom": 1.856}, "Sr": {"anions_around": 6.0, "median_bond_angstrom": 2.543}}, "largest_force_left_ev_angstrom": 0.013, "structure_from_learned_potential": {"lattice_angstrom": [[12.248, 0.0, 0.0], [0.0, 12.248, 0.0], [0.0, 0.0, 12.248]], "sites_fractional": [["O", 0.2663, 0.9747, 0.5098], ["O", 0.9244, 0.0198, 0.1066], ["Sr", 0.9347, 0.274, 0.8979], ["O", 0.8577, 0.9082, 0.3305], ["Ga", 0.5744, 0.8948, 0.0574], ["Ga", 0.3624, 0.597, 0.1886], ["Ga", 0.8312, 0.6716, 0.6651], ["Ga", 0.3084, 0.0162, 0.6598], ["O", 0.2266, 0.5974, 0.2403], ["Sr", 0.5423, 0.7734, 0.746], ["O", 0.3962, 0.1045, 0.345], ["Ga", 0.6377, 0.1146, 0.2145], ["Sr", 0.6127, 0.6149, 0.2236], ["O", 0.1483, 0.6822, 0.931], ["Ga", 0.9343, 0.9913, 0.9582], ["Sr", 0.8305, 0.8382, 0.1464], ["Ga", 0.0258, 0.7268, 0.0098], ["O", 0.9908, 0.2628, 0.0999], ["O", 0.9091, 0.631, 0.9888], ["Ga", 0.9904, 0.9505, 0.3815], ["O", 0.6511, 0.1482, 0.5824], ["Ga", 0.8811, 0.1629, 0.1229], ["O", 0.5434, 0.2224, 0.1782], ["Ga", 0.2958, 0.7331, 0.9464], ["O", 0.0989, 0.8497, 0.3705], ["O", 0.0228, 0.091, 0.3309], ["Ga", 0.8107, 0.3171, 0.3123], ["Sr", 0.0331, 0.5422, 0.8357], ["O", 0.78, 0.2994, 0.4577], ["O", 0.7415, 0.7698, 0.742], ["O", 0.8487, 0.4498, 0.8472], ["O", 0.557, 0.8185, 0.4853], ["O", 0.9474, 0.9094, 0.7215], ["Ga", 0.0649, 0.2175, 0.4027], ["O", 0.1146, 0.2797, 0.7937], ["O", 0.6432, 0.7855, 0.1228], ["O", 0.3522, 0.7149, 0.0859], ["O", 0.3813, 0.0944, 0.8412], ["O", 0.629, 0.1358, 0.8306], ["Ga", 0.2079, 0.8399, 0.4754], ["Sr", 0.939, 0.4506, 0.504], ["Ga", 0.7125, 0.0784, 0.9406], ["Sr", 0.2319, 0.5784, 0.5701], ["Sr", 0.4621, 0.503, 0.83], ["O", 0.6602, 0.3389, 0.6827], ["O", 0.9671, 0.8451, 0.9302], ["O", 0.8193, 0.6607, 0.2588], ["O", 0.315, 0.7352, 0.4794], ["Ga", 0.7142, 0.1871, 0.7178], ["O", 0.4777, 0.3289, 0.9169], ["Sr", 0.3863, 0.3072, 0.2899], ["Ga", 0.2945, 0.1153, 0.4577], ["Sr", 0.4662, 0.2402, 0.7333], ["O", 0.7517, 0.4313, 0.2459], ["O", 0.7954, 0.9576, 0.9041], ["O", 0.5254, 0.3395, 0.4634], ["O", 0.728, 0.5335, 0.065], ["O", 0.0209, 0.0883, 0.898], ["Ga", 0.839, 0.5371, 0.1733], ["Ga", 0.9786, 0.8427, 0.5895], ["O", 0.0319, 0.258, 0.5497], ["Sr", 0.8013, 0.0861, 0.4312], ["O", 0.795, 0.5331, 0.6242], ["Ga", 0.7373, 0.4576, 0.74], ["O", 0.0961, 0.5328, 0.4245], ["O", 0.7859, 0.1838, 0.2402], ["O", 0.6401, 0.0368, 0.3376], ["O", 0.4069, 0.9127, 0.7077], ["Sr", 0.0428, 0.6725, 0.2888], ["O", 0.8547, 0.2015, 0.7368], ["O", 0.1813, 0.3664, 0.2409], ["O", 0.2886, 0.113, 0.1064], ["Ga", 0.7838, 0.565, 0.9313], ["Ga", 0.3772, 0.821, 0.1923], ["O", 0.0357, 0.7956, 0.1375], ["O", 0.4412, 0.7137, 0.2767], ["Ga", 0.4572, 0.4703, 0.5013], ["O", 0.3281, 0.4605, 0.4171], ["O", 0.9583, 0.9794, 0.5241], ["O", 0.2803, 0.9138, 0.2548], ["Sr", 0.2038, 0.1386, 0.9069], ["Ga", 0.3973, 0.9461, 0.8579], ["Ga", 0.6482, 0.2948, 0.5282], ["Sr", 0.1171, 0.9775, 0.1688], ["Ga", 0.3575, 0.0401, 0.215], ["Ga", 0.861, 0.8298, 0.8136], ["Ga", 0.2031, 0.4819, 0.335], ["O", 0.6449, 0.0353, 0.0733], ["O", 0.3731, 0.1353, 0.5878], ["O", 0.3822, 0.6775, 0.8411], ["Sr", 0.7402, 0.7741, 0.4113], ["Ga", 0.0396, 0.365, 0.198], ["O", 0.1219, 0.7917, 0.5941], ["O", 0.462, 0.4917, 0.1663], ["Ga", 0.4574, 0.7202, 0.4337], ["O", 0.6616, 0.5538, 0.8337], ["O", 0.9831, 0.501, 0.1733], ["O", 0.5318, 0.5892, 0.4454], ["O", 0.8813, 0.739, 0.5389], ["O", 0.9669, 0.3193, 0.3318], ["Ga", 0.1002, 0.3307, 0.6604], ["Sr", 0.4677, 0.1524, 0.0049], ["O", 0.9427, 0.6928, 0.7641], ["O", 0.184, 0.0267, 0.7344], ["O", 0.0814, 0.4743, 0.6554], ["Sr", 0.0064, 0.0932, 0.6859], ["O", 0.7902, 0.1917, 0.0033], ["O", 0.4585, 0.9415, 0.1459], ["Sr", 0.1295, 0.8459, 0.7905], ["Sr", 0.5172, 0.0096, 0.4836], ["Sr", 0.6034, 0.3769, 0.0696], ["O", 0.4098, 0.4735, 0.6436], ["O", 0.2775, 0.884, 0.9271], ["O", 0.2119, 0.2246, 0.4103], ["O", 0.5287, 0.897, 0.9143]]}, "structure_after_r2scan": {"lattice_angstrom": [[12.459, 0.125, -0.225], [0.125, 12.469, -0.517], [-0.225, -0.517, 11.892]], "sites_fractional": [["O", 0.2531, 0.9781, 0.5047], ["O", 0.9227, 0.0274, 0.1126], ["Sr", 0.9327, 0.2679, 0.902], ["O", 0.8334, 0.9046, 0.3297], ["Ga", 0.5777, 0.9068, 0.035], ["Ga", 0.3777, 0.5961, 0.1618], ["Ga", 0.8081, 0.6488, 0.673], ["Ga", 0.3031, 0.038, 0.6605], ["O", 0.2511, 0.575, 0.219], ["Sr", 0.5274, 0.7701, 0.6918], ["O", 0.3893, 0.0989, 0.3367], ["Ga", 0.6334, 0.1322, 0.2078], ["Sr", 0.6232, 0.6592, 0.1717], ["O", 0.1486, 0.7053, 0.9097], ["Ga", 0.9322, 0.9876, 0.96], ["Sr", 0.8423, 0.8305, 0.1447], ["Ga", 0.0348, 0.7381, 0.0062], ["O", 0.9824, 0.2651, 0.1143], ["O", 0.9547, 0.616, 0.0152], ["Ga", 0.9624, 0.9296, 0.4], ["O", 0.6399, 0.1492, 0.575], ["Ga", 0.8748, 0.1679, 0.1268], ["O", 0.5487, 0.2438, 0.1713], ["Ga", 0.2987, 0.7402, 0.92], ["O", 0.0869, 0.8532, 0.3765], ["O", 0.9768, 0.0758, 0.3854], ["Ga", 0.8129, 0.3177, 0.3293], ["Sr", 0.0509, 0.5288, 0.8499], ["O", 0.7813, 0.2879, 0.4694], ["O", 0.7308, 0.7773, 0.6991], ["O", 0.8688, 0.4419, 0.8485], ["O", 0.5535, 0.8187, 0.476], ["O", 0.9522, 0.8674, 0.7423], ["Ga", 0.0484, 0.2015, 0.4216], ["O", 0.1097, 0.3132, 0.825], ["O", 0.6652, 0.7997, 0.0691], ["O", 0.3521, 0.7108, 0.0634], ["O", 0.3717, 0.0993, 0.8219], ["O", 0.6219, 0.1364, 0.8257], ["Ga", 0.1991, 0.843, 0.4847], ["Sr", 0.9685, 0.4974, 0.4928], ["Ga", 0.7092, 0.0809, 0.9328], ["Sr", 0.2579, 0.6018, 0.6028], ["Sr", 0.4803, 0.5198, 0.8586], ["O", 0.6657, 0.3314, 0.6944], ["O", 0.9355, 0.8383, 0.9529], ["O", 0.802, 0.6692, 0.2734], ["O", 0.303, 0.7411, 0.4622], ["Ga", 0.7065, 0.1821, 0.7177], ["O", 0.4915, 0.3399, 0.9088], ["Sr", 0.381, 0.2855, 0.2773], ["Ga", 0.2808, 0.1045, 0.4407], ["Sr", 0.4615, 0.2659, 0.7156], ["O", 0.76, 0.4252, 0.2535], ["O", 0.7953, 0.9665, 0.8869], ["O", 0.5359, 0.3504, 0.4687], ["O", 0.7583, 0.5387, 0.0668], ["O", 0.0291, 0.0655, 0.8983], ["Ga", 0.8389, 0.537, 0.2026], ["Ga", 0.9794, 0.8037, 0.6031], ["O", 0.0596, 0.2297, 0.5754], ["Sr", 0.7817, 0.0846, 0.428], ["O", 0.7883, 0.5104, 0.621], ["Ga", 0.7478, 0.448, 0.7479], ["O", 0.1325, 0.562, 0.4298], ["O", 0.7812, 0.1869, 0.244], ["O", 0.6217, 0.0549, 0.3248], ["O", 0.3937, 0.9181, 0.6842], ["Sr", 0.0824, 0.6709, 0.2678], ["O", 0.8472, 0.177, 0.7388], ["O", 0.1809, 0.3656, 0.2509], ["O", 0.3195, 0.1332, 0.0967], ["Ga", 0.8182, 0.5728, 0.9333], ["Ga", 0.3784, 0.8185, 0.1777], ["O", 0.0531, 0.8095, 0.1427], ["O", 0.4434, 0.7138, 0.267], ["Ga", 0.4539, 0.4671, 0.5223], ["O", 0.3473, 0.4458, 0.4095], ["O", 0.9136, 0.9213, 0.5407], ["O", 0.28, 0.9191, 0.2248], ["Sr", 0.2017, 0.1524, 0.9129], ["Ga", 0.4018, 0.9532, 0.8397], ["Ga", 0.6523, 0.2959, 0.5341], ["Sr", 0.103, 0.9899, 0.2152], ["Ga", 0.3641, 0.0349, 0.1908], ["Ga", 0.8366, 0.8233, 0.8175], ["Ga", 0.2254, 0.4883, 0.3369], ["O", 0.635, 0.0479, 0.0609], ["O", 0.3555, 0.1465, 0.5758], ["O", 0.3645, 0.6741, 0.8001], ["Sr", 0.7529, 0.7799, 0.4461], ["Ga", 0.0376, 0.362, 0.2254], ["O", 0.1274, 0.7922, 0.6056], ["O", 0.4905, 0.5236, 0.1053], ["Ga", 0.4458, 0.724, 0.4312], ["O", 0.6787, 0.5479, 0.8453], ["O", 0.9782, 0.4994, 0.2372], ["O", 0.4811, 0.6146, 0.5248], ["O", 0.9019, 0.6833, 0.5584], ["O", 0.969, 0.3132, 0.3559], ["Ga", 0.1028, 0.3335, 0.6782], ["Sr", 0.4773, 0.1736, 0.9827], ["O", 0.8697, 0.6661, 0.8185], ["O", 0.1755, 0.0449, 0.7278], ["O", 0.0969, 0.473, 0.6543], ["Sr", 0.9899, 0.0673, 0.676], ["O", 0.787, 0.1944, 0.0022], ["O", 0.4675, 0.9269, 0.1387], ["Sr", 0.1348, 0.8806, 0.8047], ["Sr", 0.5109, 0.0144, 0.4737], ["Sr", 0.6305, 0.3825, 0.0678], ["O", 0.4091, 0.4498, 0.6646], ["O", 0.298, 0.8899, 0.9197], ["O", 0.1757, 0.1643, 0.3579], ["O", 0.5329, 0.9042, 0.887]]}, "run_times": ["r²SCAN and HSE06 on the channel's crystal in our DFT code (4 atoms): 11 s on 16 vCPUs (Intel Xeon).", "melt, quench and vibrations of the glass with PET-MAD, 6 runs (115 atoms): 1,985 to 2,246 s each on 4 vCPUs (AMD EPYC).", "r²SCAN relaxation of the glass in our DFT code, 6 runs (115 atoms): 296 to 980 s each on 16 vCPUs (AMD EPYC, Intel Xeon).", "levels of the glass in our DFT code, once with HSE06 and twice with dielectric-dependent PBE0, 6 runs (115 atoms): 406 to 691 s each on 16 vCPUs (AMD EPYC, Intel Xeon).", "melt and quench of the insulator on the channel with PET-MAD, 10 runs (292 atoms): 521 to 1,755 s each on 16 vCPUs (AMD EPYC, Intel Xeon).", "r²SCAN relaxation of the stack in our DFT code, 10 runs (382 atoms): 406 to 912 s each on 16 vCPUs (Intel Xeon)."]}